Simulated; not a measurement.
{"formula": "YFeGa4", "space_group": "P2_1/m", "property": "plasma frequency and Fermi velocity", "method": {"name": "r²SCAN", "program": "The DFT code and BoltzTraP2 26.3.1", "known_error": "In our tests on 28 metals, its plasma frequencies missed the measured ones by 13% in the median and were mostly too high, most of all in the magnets Fe and FeSn, at 1.7 and 2.6 times the measured."}, "notes": ["BoltzTraP2 interpolated the bands from 2916 irreducible k-points. The sums over the Fermi surface are at 300 K, without spin–orbit coupling. The plasma frequency is Drude's, unscreened. All electrons are taken to have one mean free path λ, which isn't calculated. Correlations that make electrons heavier are left out.", "These are the figures of the magnetic order that is given, and can change much with that order.", "The remaining notes are on the crystal's structure and ground state.", "r²SCAN puts the magnetic metals Cr, Fe and Co too low in energy beside many of their compounds, so one that has been made can seem unstable, most of all where that element is among its competing phases.", "r²SCAN can give a metal moments that are too large, or that the real one lacks, and can choose the wrong order."], "values": {"plasma_frequency_eV": 2.24, "rms_fermi_velocity_1e5_m_per_s": 3.35, "resistivity_times_mean_free_path_1e-16_ohm_m2": 35.8, "lowest_plasma_frequency_eV": 1.9, "highest_plasma_frequency_eV": 2.39, "resistivity_times_mean_free_path_along_best_axis_1e-16_ohm_m2": 29.1, "resistivity_times_mean_free_path_along_worst_axis_1e-16_ohm_m2": 47.0}, "structure": {"cell": {"a": 4.173, "b": 6.355, "c": 8.025, "beta": 103.64}, "sites": [["Y", "2e", 0.4, 0.25, 0.7656], ["Fe", "2e", 0.6782, 0.25, 0.4469], ["Ga", "2a", 0, 0, 0], ["Ga", "2e", 0.5677, 0.25, 0.1451], ["Ga", "4f", 0.1531, 0.0503, 0.3664]], "relaxed_in": "r²SCAN", "starting_structure": "a guess, made by putting other elements into another crystal's structure, and relaxing or resizing it with learned potentials"}, "ground_state": {"method": "r²SCAN", "program": "dft", "energy_above_hull_meV_per_atom": 73, "magnetic_order": "antiferromagnetic"}, "notes_on_the_results": {"notes": ["The plasma frequency is 1.90 eV at 21° from [101] and 2.39 across that direction, with a root mean square of 2.24. On their own k-mesh, these sums have 0.30 states per eV and atom at the Fermi level.", "The resistivity times λ is 29.1 × 10⁻¹⁶ Ω m² at 13° from [10−1], 35.4 along b and 47.0 at 23° from [101], with a harmonic mean of 35.8.", "The remaining notes are on the crystal's structure and ground state.", "The crystal's relaxation began in space group Cmcm with 12 atoms in the primitive cell, and didn't keep that symmetry."]}, "run_times": {"this_property": ["r²SCAN single point with band energies, 15 runs (24 atoms, 216 k-points, spin-polarised): from 54 s (bands at 63 k-points) to 5.2 min (bands at 486 k-points) on 16 vCPUs, summing to 42 min.", "BoltzTraP2, band interpolation and Boltzmann transport, 5 runs (24 atoms, 16 bands): from 5 s (63 irreducible k-points) to 75 s (2,916 irreducible k-points) on 4 vCPUs (AMD EPYC), summing to 1.7 min.", "Together these used 11 vCPU-hours."]}}